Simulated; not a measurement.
{"formula": "Ag2CdSiSe2S2", "space_group": "C2", "property": "point defect", "of": {"defect": "In on Cd's site"}, "method": {"name": "r²SCAN supercell at one k-point, searched from several starting structures in PBEsol, corrected for its size, and set against HSE06's band edges", "program": "VASP 6.6.1, with our DFT code for the band edges and the permittivity, and pydefect 0.10.1 for the correction"}, "notes": ["Charges from +1 to −1 were calculated, in a supercell of 48 atoms whose images lie 10.8 Å apart. There, at one mean-value k-point, away from Γ, VASP relaxed eleven defect structures with PBEsol, and then, with r²SCAN, the best at each charge that the defect held. A relaxation stops, often at its first step in the second functional, once it is predicted to gain under 4 meV more in the first or 8 meV in the second, and that gain is counted. One that runs out of steps may have up to 50 meV left. The size correction (after Kumagai and Oba) uses a static permittivity of 8.7 to 10.2 by axis.", "Only the nearest neighbours are listed, so longer bonds may be left out.", "The remaining notes are on the crystal's structure and ground state.", "r²SCAN puts Cu's and Ag's filled d levels too high, so such a compound's gap is typically 0.6 to 1.1 eV too narrow, and can close."], "caution": "Some of these results are doubtful; see the notes after them.", "structure": {"cell": {"a": 13.061, "b": 5.675, "c": 5.685, "beta": 115.06}, "sites": [["Ag", "4c", 0.2498, 0, 0.2875], ["Cd", "2a", 0, 0.5184, 0], ["Si", "2b", 0, 0.0255, 0.5], ["Se", "4c", 0.1207, 0.7959, 0.8344], ["S", "4c", 0.1065, 0.2337, 0.3819]], "relaxed_in": "r²SCAN", "starting_structure": "a calculated one from the Open Quantum Materials Database"}, "values": {"host_band_gap_eV": 1.72, "stable_charges": null, "transition_levels": [{"charges": "+1/0", "above_valence_band_eV": null, "below_conduction_band_eV": null}, {"charges": "0/-1", "above_valence_band_eV": null, "below_conduction_band_eV": null}], "formation_energy_with_fermi_level_at_valence_band_top_eV": {"+1": -0.37, "0": null, "-1": 2.61}, "formation_energy_with_fermi_level_in_mid_gap_eV": null, "growth_for_these_energies": {"favours_the_defect": "most", "chemical_potentials_from_elements_at_0_K_eV": {"In": -1.24, "Cd": -1.08}, "in_equilibrium_with": ["the phases into which the crystal would decompose, in its place", "elemental Ag", "solid CdSe from the Materials Project", "solid SiS₂ from the Materials Project", "solid Ag₈SiSe₆ from Alexandria", "solid Ag₂CdSiS₄ (structure by analogy)", "solid AgInSe₂ from the Materials Project"]}, "unpaired_electrons": {"+1": 0, "0": 1, "-1": 0}}, "ground_state": {"method": "r²SCAN", "program": "our DFT code", "energy_above_hull_meV_per_atom": 33, "magnetic_order": "none"}, "notes_on_the_results": {"notes": ["Aligned by the mean electrostatic potential, HSE06's valence-band top lies 0.44 eV below r²SCAN's, and its conduction-band bottom 0.20 eV above r²SCAN's, whose gap is 1.08 eV with the supercell's settings. Unless it is said below, a deep level stays put while those edges move, so its depth changes by that edge's shift.", "At a charge of +1, it has 2 S at 2.53 Å and 2 Se at 2.61 Å, where Cd had 2 S at 2.59 Å and 2 Se at 2.67 Å. At a charge of −1, it has 2 S at 2.81 to 3.00 Å, 2 Se at 2.99 to 3.07 Å and 2 Ag at 3.05 to 3.31 Å, where Cd had 2 S at 2.59 Å and 2 Se at 2.67 Å, and lies 0.8 Å off the site, and one Se atom has moved 0.8 Å away from the defect's site. At a charge of 0 the defect has the localised electron. 34% of its orbital is on one In, with 26% in all on two Se and 17% in all on two S nearby. The In's 2 bonds to S, of 2.53 Å, lengthen by 0.18 Å, and its 2 bonds to Se, of 2.61 Å, lengthen by 0.19 Å.", "These energies put the crystal 33 meV per atom above its competing phases of other formulas, so it is taken as level with them, which narrows the chemical potentials' range or fixes them.", "The following capture's numbers are only for information, and aren't settled, since the energy of one of its two charges isn't. At a charge of 0 the defect can capture a hole from the valence-band top, which frees 1.41 eV. The atoms then move, by 5.4 amu^½ Å in mass-weighted distance, and give 0.55 eV to phonons, so the emission peaks at 0.86 eV. Of that relaxation, 0.09 eV is the correction for the cell's size, mostly for the ions' polarisation beyond it. The motion and its forces are only those within the cell. By the forces that set off that motion, the phonons' mean energy is 26 meV, and so the Huang–Rhys factor is 21. That makes the band 0.28 eV wide at half its height in the cold, and 0.41 eV at 300 K. The two states' parabolas cross 0.34 eV up, which is the classical barrier to capture without light. Any error in HSE06's gap passes into these energies.", "At a charge of 0 the electron is loosely trapped. In our tests such ones came out up to 1.1 eV deeper than in HSE06, so that charge's energy and levels aren't settled. That charge may be the lowest in mid-gap, so the energy there isn't settled.", "These numbers aren't settled, and are only for information. The charges that came out stable are +1, 0 and −1. With the Fermi level at the valence-band top, the formation energy came out at 1.04 eV at a charge of 0. A localised carrier's energy is from an orbital of the distorted cell without it, and moves with its band edge from r²SCAN to HSE06. Counted from the valence-band top, the runs put the level (+1/0) at 1.41 eV and the level (0/−1) at 1.57 eV. In mid-gap the formation energy came out at 0.49 eV.", "With the Fermi level less than 0.37 eV above the valence-band top its energy is below zero, so it would form until it had pushed the Fermi level back."], "on_the_method": {"known_error": "Twenty donors' levels were 0.15 eV from measured ones on average, but the seven deeper than 0.1 eV were 0.4 off and the worst 1.4; formation energies were 0.5 eV off for Schottky and Frenkel pairs, nearly all in halides, and a like calculation of neutral oxygen vacancies was 0.8 eV off."}}, "run_times": {"this_property": ["Our DFT code, r²SCAN single point (8 atoms, 48 k-points): 9 s on 4 vCPUs (Intel Xeon 6975P-C).", "Our DFT code, HSE06 single point with band energies (8 atoms, 75 k-points, bands at 2 k-points): 75 s on 16 vCPUs (AMD EPYC).", "Our DFT code, r²SCAN single point with band energies (8 atoms, 5×5×5 k-mesh, bands at 4 k-points): 21 s on 4 vCPUs (AMD EPYC).", "Our DFT code, r²SCAN DFPT Γ-point phonons, permittivity and Born charges with their ground state (8 atoms, 128 k-points, further k-points of its own for the field's response): 4.7 min on 16 vCPUs (Intel Xeon).", "pydefect, finite-size charge corrections, 18 runs: 2 to 4 s each on 4 vCPUs (AMD EPYC), summing to 49 s.", "Its runs, timed or not, include those on the perfect crystal, and any on an element, but not those behind its hull of competing phases."]}}